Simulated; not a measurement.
{"formula": "Ba2SrZr2O7", "space_group": "I4/mmm", "property": "dielectric response", "method": {"name": "r²SCAN perturbation theory, at 0 K", "program": "dft"}, "notes": ["The indices and the reflectance, at normal incidence, hold well below the gap and above the vibrations, and the polarisability is by Clausius and Mossotti's relation. A single permittivity is a mean over directions, and the single index and the reflectance follow from the mean electronic permittivity. The principal indices are listed lowest first, and the birefringence is their spread.", "Tensors have x along a and y in the plane of a and b, and a Born tensor is that of the atom at its site's listed position, with a row for each direction of the field. An element's sites are numbered in the structure's order.", "The listed frequencies are harmonic, at Γ and transverse, with each degenerate set given once, and a negative one is imaginary. Stability away from Γ wasn't calculated.", "The remaining notes are on the crystal's structure and ground state.", "The gap in r²SCAN is typically 20 to 30% too narrow, by our tests."], "caution": "Some of these results are doubtful; see the notes after them.", "values": {"static_permittivity": null, "electronic_permittivity": 4.18, "ionic_permittivity": null, "refractive_index": 2.04, "principal_refractive_indices": [2.038, 2.038, 2.056], "birefringence": 0.017, "reflectance_below_the_gap": 0.118, "electronic_polarisability_Å3_per_formula_unit": 23.3, "static_permittivity_tensor": null, "electronic_permittivity_tensor": [[4.15, 0, 0], [0, 4.15, 0], [0, 0, 4.23]], "born_charges_e": [{"site": "Ba", "mean": 2.66, "tensor": [[2.52, 0, 0], [0, 2.52, 0], [0, 0, 2.93]]}, {"site": "Sr", "mean": 2.55, "tensor": [[2.55, 0, 0], [0, 2.55, 0], [0, 0, 2.56]]}, {"site": "Zr", "mean": 5.75, "tensor": [[5.85, 0, 0], [0, 5.85, 0], [0, 0, 5.55]]}, {"site": "O1", "mean": -2.82, "tensor": [[-1.84, 0, 0], [0, -1.84, 0], [0, 0, -4.79]]}, {"site": "O2", "mean": -2.66, "tensor": [[-2.12, 0, 0], [0, -2.12, 0], [0, 0, -3.75]]}, {"site": "O3", "mean": -2.81, "tensor": [[-4.66, 0, 0], [0, -1.96, 0], [0, 0, -1.81]]}], "infrared_active_frequencies_cm-1": [-25, 94, 113, 146, 157, 204, 224, 278, 454, 537, 724], "permittivity_that_each_adds": null, "other_optical_frequencies_cm-1": [63, 114, 134, 195, 196, 203, 206, 223, 404, 529, 545], "highest_polar_longitudinal_frequency_cm-1": 763}, "structure": {"cell": {"a": 4.175, "c": 21.731}, "sites": [["Ba", "4e", 0, 0, 0.1855], ["Sr", "2a", 0, 0, 0], ["Zr", "4e", 0, 0, 0.4044], ["O", "2b", 0, 0, 0.5], ["O", "4e", 0, 0, 0.3072], ["O", "8g", 0, 0.5, 0.0933]], "relaxed_in": "r²SCAN", "starting_structure": "a calculated one from the Alexandria database"}, "ground_state": {"method": "r²SCAN", "program": "dft", "energy_above_hull_meV_per_atom": 42, "magnetic_order": "none"}, "notes_on_the_results": {"notes": ["The static permittivity is too unsure to count as a result. A vibration at Γ is imaginary, at 25i cm⁻¹, so in r²SCAN the crystal would distort, unless zero-point motion or heat holds it. The ions' response holds only at a minimum. Moving the atoms along the vibration at 25i cm⁻¹ would lower the space group to Imm2 or Fmm2, or further, depending on how its components are combined. From the electrons and the real vibrations alone, the static permittivity would be 36.0 in the plane of a and b and 29.5 along c, with a mean of 33.8. That leaves out a polar vibration that came out imaginary or at zero, so a real crystal's value may be far higher for a field along that vibration's dipole.", "The lowest optical vibration's kinetic energy is 75% Sr and 21% O, and the highest one's 98% O.", "By site, the lowest vibration's kinetic energy is 75% Sr and 12% O1.", "The structure's symmetry forbids piezoelectricity."], "on_the_method": {"known_error": "In our tests against measurements, in r²SCAN, electronic permittivities under 5, in transition metals' compounds, were typically 10% off (4 crystals)."}}, "run_times": {"this_property": ["r²SCAN DFPT Γ-point phonons, permittivity and Born charges with their ground state (12 atoms, 64 k-points, further k-points of its own for the field's response): 52 s on 16 vCPUs (Intel Xeon)."]}}